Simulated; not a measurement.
{"formula": "MnSiO3", "space_group": "C2/c", "property": "effective masses", "method": {"name": "r²SCAN+U without spin–orbit coupling or phonons, as the bare bands' conductivity masses, averaged over each edge's carriers at 300 K", "program": "The DFT code and BoltzTraP2 26.3.1"}, "notes": ["A carrier's mass is the harmonic mean over directions.", "The distance to the next band is the least at one k-point, among the states within 0.1 eV of the edge.", "The moments are held in their order, which a real crystal may have lost at 300 K. Another order, even of nearly the same energy, can halve or double a heavy mass.", "These masses can depend strongly on the U, and with the same U two codes differed by a quarter in one of our tests. Real carriers in such a crystal may hop as small polarons, which are left out.", "Coordinates of k are in the reciprocal axes of the conventional cell.", "The remaining notes are on the crystal's structure and ground state.", "In our tests on oxides of divalent Mn or Ni, the gap in r²SCAN with a U was mostly too narrow, by up to 1.8 eV.", "r²SCAN+U can choose the wrong magnetic order, or give one to a crystal that really has none."], "caution": "Some of these results are doubtful; see the notes after them.", "values": {"electron_mass_mₑ": 0.47, "electron_masses_by_direction_mₑ": {"at 7° from the normal to the ab plane": 0.45, "along b": 0.47, "at 7° from a": 0.5}, "electron_density_of_states_mass_mₑ": 0.47, "effective_density_of_conduction_states_at_300_K_per_cm3": 8e+18, "conduction_bottom_at": "Γ", "distance_to_the_next_conduction_band_of_its_spin_eV": 1.22, "hole_mass_mₑ": 20, "hole_masses_by_direction_mₑ": {"along b": 15, "at 17° from a": 19, "at 17° from the normal to the ab plane": 35}, "hole_density_of_states_mass_mₑ": 14, "effective_density_of_valence_states_at_300_K_per_cm3": 1.3e+21, "valence_top_at": "zone-boundary point k = (1, 0, −0.5)", "distance_to_the_next_valence_band_of_its_spin_eV": 0.18}, "structure": {"cell": {"a": 9.917, "b": 9.253, "c": 5.362, "beta": 109.28}, "sites": [["Mn", "4e", 0, 0.1018, 0.25], ["Mn", "4e", 0, 0.742, 0.25], ["Si", "8f", 0.2022, 0.4142, 0.2308], ["O", "8f", 0.1245, 0.0892, 0.661], ["O", "8f", 0.1258, 0.2611, 0.1393], ["O", "8f", 0.1477, 0.4832, 0.4637]], "relaxed_in": "r²SCAN+U (U = 1.7 eV on Mn)", "starting_structure": "a calculated one from the Materials Project"}, "ground_state": {"method": "r²SCAN+U", "program": "dft", "energy_above_hull_meV_per_atom": 5, "magnetic_order": "antiferromagnetic"}, "notes_on_the_results": {"notes": ["The remaining notes are on the crystal's structure and ground state.", "The crystal lies 5 meV per atom above another structure of this formula, a measured one (COD 1544673) in space group P-1."], "on_the_method": {"known_error": "We have no test on magnets or on bands as narrow as its holes', whose masses depend strongly on the functional and the U, and whose real carriers often hop as small polarons."}}, "run_times": {"this_property": ["r²SCAN+U single point with band energies, 6 runs (20 atoms, 168 k-points, spin-polarised): from 18 s (bands at 1 k-point) to 71 s (bands at 320 k-points) on 16 vCPUs (AMD EPYC), summing to 4.6 min.", "BoltzTraP2, band interpolation and Boltzmann transport (20 atoms, 8 bands, 371 irreducible k-points): 5 s on 4 vCPUs (AMD EPYC).", "Together these used 74 vCPU-minutes."]}}